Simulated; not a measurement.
{"formula": "Zn2MoO4(TeO3)", "space_group": "P2_1", "property": "point defect", "of": {"defect": "N on O's site", "site": ["O", "2a", 0.4966, 0.1096, 0.7337]}, "method": {"name": "r²SCAN supercell at one k-point, searched from several starting structures in PBEsol, corrected for its size, and set against HSE06's band edges", "program": "VASP 6.6.1, with our DFT code for the band edges and the permittivity, and pydefect 0.10.1 for the correction", "known_error": "Twenty-four acceptors' levels were 0.26 eV from measured ones on average, and mostly too deep; formation energies were 0.5 eV off for Schottky and Frenkel pairs, nearly all in halides, and a like calculation of neutral oxygen vacancies was 0.8 eV off."}, "notes": ["N₂ and O₂ are taken as no richer than at 1000 K and 1 bar, and all else is at 0 K.", "The remaining notes are on the crystal's structure and ground state.", "In a wide-gap oxide of Ti, V, Nb, Ta, Mo or W, the gap in r²SCAN is typically 0 to 15% below the measured edge of absorption, by our tests."], "caution": "Some of these results are doubtful; see the notes after them.", "structure": {"cell": {"a": 5.163, "b": 8.43, "c": 7.267, "beta": 99.53}, "sites": [["Zn", "2a", 0.0233, 0, 0.2616], ["Zn", "2a", 0.4476, 0.176, 0.9859], ["Mo", "2a", 0.4227, 0.67, 0.4832], ["Te", "2a", 0.0141, 0.8886, 0.8574], ["O", "2a", 0.1882, 0.346, 0.954], ["O", "2a", 0.2057, 0.6972, 0.8689], ["O", "2a", 0.2212, 0.5204, 0.5522], ["O", "2a", 0.2454, 0.8484, 0.4473], ["O", "2a", 0.2522, 0.9891, 0.0487], ["O", "2a", 0.2872, 0.1935, 0.3453], ["O", "2a", 0.4966, 0.1096, 0.7337]], "relaxed_in": "r²SCAN", "starting_structure": "a measured one from the Crystallography Open Database"}, "values": {"host_band_gap_eV": 4.8, "stable_charges": [3, 2, 1, 0, -1], "transition_levels": [{"charges": "+3/+2", "above_valence_band_eV": 0.97, "below_conduction_band_eV": 3.83}, {"charges": "+2/+1", "above_valence_band_eV": 1.32, "below_conduction_band_eV": 3.47}, {"charges": "+1/0", "above_valence_band_eV": 1.45, "below_conduction_band_eV": 3.35}, {"charges": "0/-1", "above_valence_band_eV": 1.69, "below_conduction_band_eV": 3.11}], "formation_energy_with_fermi_level_at_valence_band_top_eV": {"+3": 0.34, "+2": 1.31, "+1": 2.63, "0": 4.08, "-1": 5.77}, "formation_energy_with_fermi_level_in_mid_gap_eV": 3.37, "growth_for_these_energies": {"favours_the_defect": "most", "chemical_potentials_from_elements_at_0_K_eV": {"N": -1.03, "O": -1.73}, "in_equilibrium_with": ["N₂ gas at 1000 K and 1 bar", "elemental Te", "solid ZnO from the Materials Project", "solid ZnMoO₄ from the Materials Project"]}, "unpaired_electrons": {"+3": 0, "+2": 1, "+1": 0, "0": 1, "-1": 0}, "capture_of_a_carrier": {"charge_before": 0, "captures": "electron", "zero_phonon_line_eV": 3.11, "relaxation_energy_eV": 0.95, "mean_phonon_energy_meV": 75, "huang_rhys_factor": 12.6, "classical_barrier_to_nonradiative_capture_eV": 1.24, "emission_peak_if_radiative_eV": 2.16, "emission_width_at_300_K_eV": 0.66}}, "ground_state": {"method": "r²SCAN", "program": "our DFT code", "energy_above_hull_meV_per_atom": 0, "magnetic_order": "none"}, "notes_on_the_results": {"notes": ["Charges from +3 to −1 were calculated, in a supercell of 66 atoms whose images lie 9.6 Å apart. There, at one mean-value k-point, away from Γ, VASP relaxed 18 defect structures with PBEsol, and then, with r²SCAN, the best at each charge that the defect held. A relaxation stops, often at its first step in the second functional, once it is predicted to gain under 4 meV more in the first or 8 meV in the second, and that gain is counted. One that runs out of steps may have up to 50 meV left. The size correction (after Kumagai and Oba) uses a static permittivity of 9.0 to 11.9 by axis. Of three sites it is on the one that is lowest at a charge of −1, by 0.02 and 0.27 eV in PBEsol. Its other charges were started only there, and on another site its levels may differ. Of the seven sites that O has, only three were calculated.", "Aligned by the mean electrostatic potential, HSE06's valence-band top lies 0.64 eV below r²SCAN's, and its conduction-band bottom 0.35 eV above r²SCAN's, whose gap is 3.81 eV with the supercell's settings. These values leave out spin–orbit coupling, which hardly changes the ground state's gap. Unless it is said below, a deep level stays put while those edges move, so its depth changes by that edge's shift.", "At a charge of −1, it has 1 Mo at 1.73 Å and 1 Zn at 1.91 Å, where O had 1 Mo at 1.77 Å and 1 Zn at 1.97 Å. At a charge of 0, with one unpaired electron and 61% of the atoms' spin on one N, it has 1 Mo at 1.83 Å and 1 Zn at 1.94 Å, where O had 1 Mo at 1.77 Å and 1 Zn at 1.97 Å. At a charge of +1, it has 1 Mo at 1.92 Å, 1 Te at 2.01 Å and 1 Zn at 2.08 Å, where O had 1 Mo at 1.77 Å and 1 Zn at 1.97 Å, and lies 1.0 Å off the site. At a charge of +2, with one unpaired electron and 81% of the atoms' spin on one N and one O, it has 1 O at 1.36 Å and 1 Mo at 1.95 Å, where O had 1 Mo at 1.77 Å and 1 Zn at 1.97 Å (of which 1 Zn is now 4.19 Å away), and lies 1.9 Å off the site, and one Mo atom has moved 0.9 Å away from the defect's site. At a charge of +3, it has 2 O at 1.44 Å, where O had 1 Mo at 1.77 Å and 1 Zn at 1.97 Å (of which 1 Zn is now 4.01 Å away and 1 Mo is now 2.05 Å away), and lies 1.7 Å off the site, and one Mo atom has moved 0.8 Å away from the defect's site.", "At a charge of 0 the defect can capture an electron from the conduction-band bottom, which frees 3.11 eV. The atoms then move, by 2.7 amu^½ Å in mass-weighted distance, and give 0.95 eV to phonons, so the emission peaks at 2.16 eV. Of that relaxation, 0.33 eV is the correction for the cell's size, mostly for the ions' polarisation beyond it. The motion and its forces are only those within the cell. By the forces that set off that motion, the phonons' mean energy is 75 meV, and so the Huang–Rhys factor is 13. That makes the band 0.63 eV wide at half its height in the cold, and 0.66 eV at 300 K. The two states' parabolas cross 1.2 eV up, which is the classical barrier to capture without light. Any error in HSE06's gap passes into these energies. Stiff modes rule the phonons' mean energy, so the Huang–Rhys factor is a lower bound. The electron is taken from its band's edge, though by this method it first traps itself in this crystal, by 0.65 eV, which would lower the zero-phonon line by as much. In our tests in GaN, this method's emission peaks were 0.15 to 0.9 eV too low.", "The charge +1 is stable by only 0.06 eV, which is within this method's error, so it may not be stable at all. Only the nearest neighbours are listed, so longer bonds may be left out. In such a compound of Mo, HSE06's gap may be too wide as well as too narrow, and the levels' depths err with it. The edges' error also passes into the formation energies of charged states, and of those with a shallow or localised carrier."]}, "run_times": {"this_property": ["Our DFT code, r²SCAN single point (22 atoms, 36 k-points): 15 s on 4 vCPUs (AMD EPYC).", "Our DFT code, HSE06 single point with band energies (22 atoms, 20 k-points, bands at 1 k-point): 78 s on 16 vCPUs (AMD EPYC).", "Our DFT code, r²SCAN single point with band energies (22 atoms, 72 k-points, bands at 4 k-points): 12 s on 16 vCPUs (AMD EPYC).", "Our DFT code, r²SCAN DFPT Γ-point phonons, permittivity and Born charges with their ground state (22 atoms, 36 k-points, further k-points of its own for the field's response): 92 s on 16 vCPUs (AMD EPYC).", "pydefect, finite-size charge corrections, 21 runs: 2 to 3 s each on 4 vCPUs (AMD EPYC), summing to 46 s.", "Its runs, timed or not, include those on the perfect crystal, and any on an element, but not those behind its hull of competing phases."]}}